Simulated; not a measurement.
{"formula": "SrCaLaSbO6", "space_group": "Pc", "property": "lattice thermal conductivity", "of": {"temperature_K": 600}, "method": {"name": "the phonons' Boltzmann equation with three-phonon, four-phonon and isotope scattering, and wave-like tunnelling between branches, on forces from r²SCAN", "program": "The DFT code, phono3py 4.13 and FourPhonon 1.3, with our own scripts for the force constants", "known_error": "In our test of r²SCAN near 300 K on 7 crystals with such strongly damped phonons, it was typically a factor of 1.4 from the measured value, and mostly too low."}, "notes": ["The crystal is taken as perfectly ordered, and any mixing of its elements on one kind of site, as in a solid solution, would usually lower the conductivity, and greatly if their masses differ widely.", "The conductivity is a mean over directions, for the perfect lattice as it is at 0 K, whether or not that survives to this temperature.", "The force constants were fitted to the forces in 142 randomly displaced supercells, with Born charges found by perturbation theory with r²SCAN.", "The strongest bonds set the cubic forces' share, which says little of a loosely held atom.", "The carriers' medians are weighted by the heat that each mode carries, and that of the free path needn't be the product of the other two. These medians follow whichever modes still carry the heat, so more scattering can raise them.", "Branches are counted from the lowest at each wavevector.", "The phonons' mesh has 315 wavevectors, and a listed mode's share of the heat is that of all its equivalent wavevectors together. The modes nearest Γ also stand for the longer waves that the mesh misses, so their shares, and those of the lowest frequencies, depend on the mesh. The four-phonon rates are sampled at random, so the lifetime and share of a mode that is scattered mostly that way can be far off.", "Tunnelling between branches is in the conductivity, and is left out of the shares of the heat and of the medians.", "Wavevectors q are in the reciprocal axes of the conventional cell.", "The values leave out spin–orbit coupling.", "The remaining notes are on the crystal's structure and ground state.", "The gap in r²SCAN is typically 20 to 30% too narrow, by our tests."], "caution": "Some of these results are doubtful; see the notes after them.", "structure": {"cell": {"a": 5.767, "b": 5.931, "c": 10.051, "beta": 124.88}, "sites": [["Sr", "2a", 0, 0.2077, 0], ["Ca", "2a", 0.2615, 0.2449, 0.7501], ["La", "2a", 0.5228, 0.3019, 0.4978], ["Sb", "2a", 0.7616, 0.2488, 0.2505], ["O", "2a", 0.0984, 0.2163, 0.4804], ["O", "2a", 0.4425, 0.291, 0.0194], ["O", "2a", 0.5315, 0.0674, 0.3018], ["O", "2a", 0.6254, 0.481, 0.8066], ["O", "2a", 0.878, 0.0326, 0.6934], ["O", "2a", 0.9918, 0.4433, 0.2071]], "relaxed_in": "r²SCAN", "starting_structure": "a calculated one from the Alexandria database"}, "values": {"conductivity_W_per_m_K": 1.8, "conductivity_by_axis_W_per_m_K": {"a": 1.9, "b": 1.7, "c": 1.9}, "isotopically_pure_conductivity_W_per_m_K": 1.8, "conductivity_in_100_nm_grains_W_per_m_K": 1.5, "conductivity_by_axis_within_one_100_nm_grain_W_per_m_K": {"a": 1.5, "b": 1.4, "c": 1.6}, "frequency_below_which_heat_is_carried_in_100_nm_grains_cm-1": {"50%": 55, "90%": 167}, "percent_of_heat_by_the_lowest_three_branches_in_100_nm_grains": 79, "lattice_thermal_diffusivity_mm2_per_s": 0.65, "isochoric_heat_capacity_MJ_per_m3_K": 2.76, "heat_carriers": {"median_free_path_nm": 23, "median_speed_km_per_s": 3.2, "median_lifetime_ps": 5.2, "percent_of_heat_capacity_that_carries_half_the_heat": 0.3}, "frequency_below_which_heat_is_carried_cm-1": {"50%": 49, "90%": 133}, "percent_of_heat_by_frequency_cm-1": {"0 to 50": 53, "50 to 100": 34, "100 to 150": 4, "150 to 200": 2, "200 to 250": 1, "250 to 300": 1, "over 300": 4}, "percent_of_heat_by_branch": {"1": 26, "2": 28, "3": 30, "4": 2, "5": 1, "6": 1, "7 to 60": 13}, "modes_that_carry_the_most_heat": [{"branch": 3, "at": "q = (1/9, 0, −1/5)", "equivalent_wavevectors": 2, "frequency_cm-1": 45, "speed_km_per_s": 5.9, "lifetime_ps": 13, "percent_of_heat": 5.5}, {"branch": 3, "at": "q = (0, 1/7, 0)", "equivalent_wavevectors": 2, "frequency_cm-1": 47, "speed_km_per_s": 5.4, "lifetime_ps": 9.7, "percent_of_heat": 4.1}, {"branch": 3, "at": "q = (1/9, 0, 0)", "equivalent_wavevectors": 2, "frequency_cm-1": 46, "speed_km_per_s": 5.6, "lifetime_ps": 9.7, "percent_of_heat": 3.9}, {"branch": 3, "at": "q = (0, 0, 1/5)", "equivalent_wavevectors": 2, "frequency_cm-1": 49, "speed_km_per_s": 5.7, "lifetime_ps": 8.7, "percent_of_heat": 3.6}, {"branch": 3, "at": "q = (1/9, 1/7, −1/5)", "equivalent_wavevectors": 4, "frequency_cm-1": 64, "speed_km_per_s": 5.2, "lifetime_ps": 5.2, "percent_of_heat": 3.2}, {"branch": 2, "at": "q = (1/9, 0, −1/5)", "equivalent_wavevectors": 2, "frequency_cm-1": 26, "speed_km_per_s": 3.4, "lifetime_ps": 22, "percent_of_heat": 3.0}, {"branch": 3, "at": "q = (1/9, 1/7, 0)", "equivalent_wavevectors": 4, "frequency_cm-1": 68, "speed_km_per_s": 5.4, "lifetime_ps": 4.4, "percent_of_heat": 2.9}, {"branch": 3, "at": "q = (0, 1/7, 1/5)", "equivalent_wavevectors": 4, "frequency_cm-1": 68, "speed_km_per_s": 5.3, "lifetime_ps": 4.2, "percent_of_heat": 2.7}], "heat_capacity_weighted_anharmonic_linewidth_percent_of_frequency": 5.9, "cubic_forces_at_classical_thermal_displacements_percent_of_harmonic": 21, "four_phonon_percent_of_heat_carrying_phonons_scattering": 16, "tunnelling_percent_of_conductivity": 28}, "ground_state": {"method": "r²SCAN", "program": "dft", "energy_above_hull_meV_per_atom": 0, "magnetic_order": "none"}, "notes_on_the_results": {"notes": ["The conductivity would be 15% higher without four-phonon scattering, and unchanged in the relaxation-time approximation.", "Our own correction for the longest sound waves, which phono3py's mesh samples poorly, gives 16% of the conductivity.", "The grains' walls are taken to scatter every phonon. The conductivity in grains includes 0.51 W/(m K) of tunnelling, which was calculated again with the walls' scattering added to the modes' widths. The values by axis within one grain include tunnelling.", "Tunnelling isn't calculated again for the mean values without four-phonon scattering and with one isotope of each element, but is held at 0.51 W/(m K).", "By the fitted force constants, the lowest optical mode at Γ is 85 cm⁻¹, with 37% of its kinetic energy on La, 30% on Sr, 17% on Sb and 16% on O; and the lowest mode of the waves that double the cell, at q = (0, 0, 1/2), is 61 cm⁻¹, moving the atoms mostly along a, with 33% of its kinetic energy on La, 20% on Sb, 20% on O and 19% on Sr. A mode can be low because its atoms are heavy, so these shares needn't show which atom is held most loosely.", "At 600 K its phonons are strongly damped. Heat then also shifts their frequencies, which is left out, and can change the value by a third or more.", "A separate calculation of its harmonic spectrum, by frozen waves, found no imaginary mode at its own wavevectors."]}, "run_times": {"this_property": ["Drawing of randomly displaced supercells: 3 s on 4 vCPUs (AMD EPYC).", "r²SCAN single point, 116 runs: from 7 s (100 atoms, 2 k-points) to 40 s (100 atoms, 6 k-points) on 16 vCPUs, summing to 29 min.", "r²SCAN single point, 30 runs: from 17 s to 25 s (both of those: 60 atoms, 4 k-points) on 4 vCPUs (AMD EPYC), summing to 11 min.", "r²SCAN DFPT permittivity and Born charges with their ground state (20 atoms, 36 k-points, further k-points of its own for the field's response): 18 s on 16 vCPUs (AMD EPYC).", "phono3py and FourPhonon, phonon Boltzmann transport with three-phonon scattering and randomly sampled four-phonon processes, after a fit of force constants to given forces (20 atoms, 315 three-phonon q-points): 12 min on 16 vCPUs (AMD EPYC).", "Together these used 12 vCPU-hours."]}}